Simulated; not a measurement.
{"formula": "Mg4HgS5", "space_group": "R3m", "property": "lattice thermal conductivity", "of": {"temperature_K": 300}, "method": {"name": "the phonons' Boltzmann equation with three-phonon, four-phonon and isotope scattering, and wave-like tunnelling between branches, on forces from r²SCAN", "program": "The DFT code, phono3py 4.13 and FourPhonon 1.3, with our own scripts for the force constants", "known_error": "In our test of r²SCAN near 300 K on 44 crystals that are bonded in three dimensions, it lay typically 13% above single crystals' measured values and 50% above polycrystals', and one in ten was off by a factor of 2."}, "notes": ["Mg and Hg are ordered here on sites with like surroundings, over which a real sample may mix them at random. The conductivity is the ordered model's. Scattering by disorder is left out, so the disordered alloy's may be several times lower, above all where it mixes unlike masses.", "The conductivity is a mean over directions, for the perfect lattice as it is at 0 K, whether or not that survives to this temperature.", "The force constants were fitted to the forces in 142 randomly displaced supercells, with Born charges found by perturbation theory with r²SCAN.", "The strongest bonds set the cubic forces' share, which says little of a loosely held atom.", "The carriers' medians are weighted by the heat that each mode carries, and that of the free path needn't be the product of the other two. These medians follow whichever modes still carry the heat, so more scattering can raise them.", "The carriers' speed along a direction is only its part that way, and the figures that name no direction are of the mean.", "Branches are counted from the lowest at each wavevector.", "The phonons' mesh has 867 wavevectors, and a listed mode's share of the heat is that of all its equivalent wavevectors together. The modes nearest Γ also stand for the longer waves that the mesh misses, so their shares, and those of the lowest frequencies, depend on the mesh. The four-phonon rates are sampled at random, so the lifetime and share of a mode that is scattered mostly that way can be far off.", "Tunnelling between branches is in the conductivity, and is left out of the shares of the heat and of the medians.", "The grains' walls are taken to scatter every phonon. The values by axis within one grain have the bulk crystal's tunnelling.", "Wavevectors q are in the reciprocal axes of the conventional cell.", "The values leave out spin–orbit coupling.", "The remaining notes are on the crystal's structure and ground state.", "The gap in r²SCAN is typically 20 to 30% too narrow, by our tests."], "caution": "Some of these results are doubtful; see the notes after them.", "structure": {"cell": {"a": 4.044, "c": 49.432}, "sites": [["Mg", "3a", 0, 0, 0], ["Mg", "3a", 0, 0, 0.1969], ["Mg", "3a", 0, 0, 0.3988], ["Mg", "3a", 0, 0, 0.7978], ["Hg", "3a", 0, 0, 0.597], ["S", "3a", 0, 0, 0.1472], ["S", "3a", 0, 0, 0.3492], ["S", "3a", 0, 0, 0.5454], ["S", "3a", 0, 0, 0.7482], ["S", "3a", 0, 0, 0.9505]], "relaxed_in": "r²SCAN", "starting_structure": "a calculated one from the Alexandria database"}, "values": {"conductivity_W_per_m_K": 6.4, "conductivity_by_axis_W_per_m_K": {"a": 9.0, "b": 9.0, "c": 1.2}, "isotopically_pure_conductivity_W_per_m_K": 6.6, "conductivity_in_100_nm_grains_W_per_m_K": 5.2, "conductivity_by_axis_within_one_100_nm_grain_W_per_m_K": {"a": 7.4, "b": 7.4, "c": 0.69}, "frequency_below_which_heat_is_carried_in_100_nm_grains_cm-1": {"50%": 112, "90%": 182}, "percent_of_heat_by_the_lowest_three_branches_in_100_nm_grains": 7, "lattice_thermal_diffusivity_mm2_per_s": 4.0, "isochoric_heat_capacity_MJ_per_m3_K": 1.58, "heat_carriers": {"median_free_path_nm": 20, "median_speed_km_per_s": 2.6, "median_lifetime_ps": 7.6, "percent_of_heat_capacity_that_carries_half_the_heat": 6.2}, "heat_carriers_along_the_best_direction": {"median_speed_km_per_s": 2.2, "median_lifetime_ps": 7.3, "percent_of_heat_capacity_that_carries_half_the_heat": 4.0}, "heat_carriers_along_the_worst_direction": {"median_speed_km_per_s": 1.4, "median_lifetime_ps": 40, "percent_of_heat_capacity_that_carries_half_the_heat": 0.09}, "frequency_below_which_heat_is_carried_cm-1": {"50%": 109, "90%": 170}, "percent_of_heat_by_frequency_cm-1": {"0 to 25": 6, "25 to 50": 9, "50 to 75": 7, "75 to 100": 19, "100 to 125": 21, "125 to 150": 21, "150 to 175": 8, "175 to 200": 2, "200 to 225": 2, "225 to 250": 1, "over 250": 5}, "percent_of_heat_by_branch": {"1": 3, "2": 4, "3": 3, "4": 10, "5": 13, "6": 8, "7 to 30": 59}, "modes_that_carry_the_most_heat": [{"branch": 5, "at": "q = (0, 0, 1)", "equivalent_wavevectors": 2, "frequency_cm-1": 36, "speed_km_per_s": 4.5, "lifetime_ps": 58, "percent_of_heat": 1.8}, {"branch": 1, "at": "q = (1/17, 0, 0)", "equivalent_wavevectors": 6, "frequency_cm-1": 13, "speed_km_per_s": 2.6, "lifetime_ps": 56, "percent_of_heat": 1.2}, {"branch": 7, "at": "q = (1/17, 1/17, 1)", "equivalent_wavevectors": 12, "frequency_cm-1": 72, "speed_km_per_s": 5.4, "lifetime_ps": 7.9, "percent_of_heat": 1.0}, {"branch": 2, "at": "q = (1/17, 0, 0)", "equivalent_wavevectors": 6, "frequency_cm-1": 13, "speed_km_per_s": 1.9, "lifetime_ps": 84, "percent_of_heat": 0.9}, {"branch": 7, "at": "q = (2/17, 0, 1)", "equivalent_wavevectors": 6, "frequency_cm-1": 77, "speed_km_per_s": 5.2, "lifetime_ps": 14, "percent_of_heat": 0.8}, {"branch": 8, "at": "q = (2/17, 1/17, 0)", "equivalent_wavevectors": 12, "frequency_cm-1": 95, "speed_km_per_s": 4.3, "lifetime_ps": 9.8, "percent_of_heat": 0.8}, {"branch": 12, "at": "q = (1/17, 1/17, 1)", "equivalent_wavevectors": 12, "frequency_cm-1": 106, "speed_km_per_s": 3.7, "lifetime_ps": 11, "percent_of_heat": 0.7}, {"branch": 5, "at": "q = (1/17, 0, 1)", "equivalent_wavevectors": 6, "frequency_cm-1": 47, "speed_km_per_s": 4.8, "lifetime_ps": 12, "percent_of_heat": 0.6}], "heat_capacity_weighted_anharmonic_linewidth_percent_of_frequency": 2.4, "cubic_forces_at_classical_thermal_displacements_percent_of_harmonic": 23, "four_phonon_percent_of_heat_carrying_phonons_scattering": 20, "tunnelling_percent_of_conductivity": 4}, "ground_state": {"method": "r²SCAN", "program": "dft", "energy_above_hull_meV_per_atom": 38, "magnetic_order": "none"}, "notes_on_the_results": {"notes": ["The conductivity would be 29% higher without four-phonon scattering, and 4% lower in the relaxation-time approximation.", "Our own correction for the longest sound waves, which phono3py's mesh samples poorly, gives 3% of the conductivity.", "Tunnelling isn't calculated again for the mean values without four-phonon scattering, with one isotope of each element and in grains, but is held at 0.23 W/(m K).", "By the fitted force constants, the lowest optical mode at Γ is 27 cm⁻¹, moving the atoms mostly perpendicular to c, with 46% of its kinetic energy on Hg, 32% on S and 22% on Mg; and the lowest mode of the waves that double the cell, at q = (0, 0, 3/2), is 16 cm⁻¹, moving the atoms mostly perpendicular to c, with 82% of its kinetic energy on Hg and 14% on S. Under 40 cm⁻¹ the fit can be off by tens of cm⁻¹, and can hide a weak instability.", "A separate calculation of its harmonic spectrum, by frozen waves, found no imaginary mode at its own wavevectors."]}, "run_times": {"this_property": ["Drawing of randomly displaced supercells: 1 s on 4 vCPUs (AMD EPYC).", "r²SCAN single point, 114 runs: from 11 s (30 atoms, 9 k-points) to 26 s (50 atoms, 4 k-points) on 4 vCPUs (AMD EPYC), summing to 35 min.", "r²SCAN single point, 32 runs: from 8 s (40 atoms, 8 k-points) to 40 s (50 atoms, 24 k-points) on 16 vCPUs (AMD EPYC), summing to 6.4 min.", "r²SCAN DFPT permittivity and Born charges with their ground state (10 atoms, 100 k-points, further k-points of its own for the field's response): 29 s on 16 vCPUs (AMD EPYC).", "phono3py and FourPhonon, phonon Boltzmann transport with three-phonon scattering and randomly sampled four-phonon processes, after a fit of force constants to given forces (10 atoms, 867 three-phonon q-points): 4.0 min on 16 vCPUs (Intel Xeon).", "Together these used 5.2 vCPU-hours."]}}